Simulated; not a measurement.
{"material": "amorphous Zn₅₂Sn₄₈ oxide", "family": "amorphous oxide semiconductors", "design": {"base": "Sn", "second": "Zn", "second_percent": 52, "third": null, "third_percent": 0, "fourth": null, "fourth_percent": 0}, "nominal_atomic_percent": {"O": 59.68, "Sn": 19.35, "Zn": 20.97}, "method": "One cell of this glass, which learned potentials quenched from the melt and DFT then relaxed. One cell's values scatter about the glass's. Springs kept the hot anions from pairing. So fast a quench leaves more disorder than a real glass has, and the composition may really crystallise or unmix. VASP then calculated the cells in r²SCAN+rVV10 at one k-point, without spin. A cell counts as relaxed if no force is over 0.15 eV/Å. A learned potential proposes how the ions follow a strain or a field, and directions in which it slides are pinned. That can leave one cell's modulus a fifth too high. The moduli are Voigt's averages, an upper bound. Neighbours are counted within 1.32 times the cation's usual distance to its three nearest anions, and their means are over the cations. The mean bond length averages each kind of bond's median. The formation energy is from the elements' crystals and molecules, whose runs had their own cutoff and k-meshes, with no correction. The electrons' responses are plain r²SCAN's. ε∞ is from our DFT code, by perturbation theory on a 3×3×3 mesh, with the cells as VASP had relaxed them. The ions' part of κ is VASP's, with Born charges from a finite field at one k-point. The spectrum is VASP's, of independent electrons on a 3×3×3 mesh, with the empty bands raised by HSE06's shift. Tauc's line is fitted where α is 30,000 to 200,000 per cm, and no gap is given where it ends well below the cells' lowest transitions. The index is at 633 nm, from our DFT code's ε∞, with that spectrum's dispersion.", "check_against_measurements": {"summary": "Against measurements on dense films and bulk glasses of oxides and oxynitrides, this method's mean error, and its root-mean-square error in a change, were: density 1% low and 5% (45 cases); Young's modulus 18% low and 21% (29 cases); index 1% high and 3% (34 cases); dielectric constant κ 3% low and 37% (76 cases); Tauc gap 13% low and 23% (31 cases, and 1 with no value). Over amorphous materials of all sorts, they were 1% high and 2% for 50 bond lengths, and 1% high and 13% for 53 coordination numbers. No formation energy or thermal conductivity was compared. Those cases had ε∞ from VASP's finite field at one k-point, so the index and κ with our DFT code's ε∞ haven't been compared with measurements.", "properties": {"density": {"bar": "met", "least_change_taken_as_resolved": "12%"}, "Young's modulus": {"bar": "missed, with an error in a change of 21% (23% among films), against a bar of 11% and 64% for predicting no change", "least_change_taken_as_resolved": "26%"}, "refractive index": {"bar": "missed, with an error in a change of 4.1% among films, against a bar of 3.5% and 19% for predicting no change", "least_change_taken_as_resolved": "7%"}, "dielectric constant κ": {"bar": "missed, with an error in a change of 37% (45% among films), against a bar of 15% and 90% for predicting no change", "least_change_taken_as_resolved": "57%"}, "mean bond length": {"bar": "missed, with an error in a change of 2.7% among films, against a bar of 2% and 22% for predicting no change", "least_change_taken_as_resolved": "4%"}, "mean coordination number": {"bar": "missed, with an error in a change of 13% (15% among films), against a bar of 10% and 69% for predicting no change", "least_change_taken_as_resolved": "17%"}}}, "atoms_in_the_cell": {"O": 59, "Sn": 19, "Zn": 21}, "density_g_per_cm3": 6.095, "youngs_modulus_gpa": 106.405, "mean_coordination": 4.95, "mean_bond_length_angstrom": 2.029, "formation_energy_ev_per_atom": -1.665, "static_dielectric_constant": 14.087, "refractive_index": 2.159, "bulk_modulus_gpa": 94.24, "shear_modulus_gpa": 40.556, "electronic_dielectric_constant": 4.307, "hse06_gap_between_levels_at_gamma_ev": 1.949, "failures": [], "structure_from_the_learned_potential": {"cubic_cell_side_angstrom": 10.777, "positions_angstrom": {"O": [[3.304, 4.861, 5.775], [2.506, 9.973, 0.916], [7.113, 9.331, 6.007], [6.635, 0.998, 4.705], [9.84, 6.453, 10.371], [5.397, 5.34, 7.73], [6.42, 8.494, 3.272], [4.378, 4.541, 0.174], [3.311, 2.287, 4.871], [8.864, 9.313, 8.196], [4.984, 7.192, 10.665], [3.339, 7.678, 2.596], [0.326, 4.804, 1.957], [2.968, 4.885, 2.783], [2.292, 1.809, 2.261], [4.711, 1.403, 0.079], [0.581, 1.303, 10.682], [5.752, 6.293, 2.127], [1.653, 10.577, 5.765], [5.302, 2.966, 2.766], [7.431, 4.994, 9.843], [8.754, 10.562, 3.108], [1.292, 6.704, 5.027], [0.114, 5.607, 8.14], [10.204, 8.919, 5.935], [8.644, 3.014, 4.334], [4.987, 7.188, 5.039], [8.086, 6.639, 7.912], [1.143, 9.598, 3.407], [5.85, 2.523, 6.852], [8.517, 7.954, 1.435], [2.912, 6.225, 8.483], [0.085, 7.341, 2.602], [9.812, 3.052, 9.374], [6.075, 4.637, 4.727], [2.2, 6.964, 0.331], [9.18, 1.185, 6.708], [7.266, 2.135, 0.333], [5.697, 9.893, 1.062], [7.247, 8.155, 10.062], [8.21, 5.495, 2.797], [3.137, 2.705, 8.407], [0.933, 0.481, 8.327], [8.648, 4.077, 6.909], [8.231, 6.715, 5.13], [6.334, 0.372, 8.558], [3.835, 10.6, 3.576], [3.072, 9.726, 9.127], [1.623, 3.781, 10.352], [8.525, 10.624, 10.564], [0.292, 1.754, 4.362], [9.886, 2.464, 1.681], [4.42, 0.137, 6.766], [0.873, 3.094, 7.054], [10.754, 9.306, 0.723], [0.432, 8.567, 9.14], [5.183, 7.9, 8.011], [2.876, 8.287, 6.412], [0.037, 4.478, 4.966]], "Sn": [[8.51, 8.085, 6.613], [6.367, 6.543, 9.085], [9.094, 4.963, 8.716], [9.592, 6.146, 1.553], [4.188, 4.0, 4.09], [1.261, 8.638, 5.235], [6.597, 6.511, 3.973], [6.468, 8.067, 1.21], [3.853, 6.091, 1.321], [1.341, 10.17, 10.05], [1.983, 0.764, 4.0], [1.05, 2.443, 8.936], [1.653, 8.385, 1.765], [1.037, 3.017, 1.336], [6.445, 0.371, 10.509], [10.024, 2.774, 5.862], [9.197, 1.727, 10.772], [4.032, 6.602, 6.74], [9.281, 8.606, 10.063]], "Zn": [[7.279, 1.256, 6.661], [1.077, 6.689, 9.437], [2.795, 3.122, 6.553], [4.791, 0.893, 5.056], [6.651, 4.222, 6.714], [7.3, 10.039, 4.182], [9.063, 5.021, 4.466], [3.926, 0.367, 1.54], [1.187, 5.531, 3.545], [9.449, 1.487, 3.306], [3.643, 7.966, 9.454], [5.764, 9.634, 7.387], [3.41, 4.479, 9.312], [10.227, 10.452, 7.283], [9.764, 9.164, 2.5], [4.428, 8.708, 3.871], [6.86, 2.735, 3.833], [4.756, 1.579, 8.154], [0.812, 5.487, 6.432], [2.781, 10.124, 7.293], [5.456, 3.085, 0.803]]}}, "structure_relaxed_by_dft": {"cubic_cell_side_angstrom": 10.76, "positions_angstrom": {"O": [[3.291, 4.847, 5.757], [2.519, 9.956, 0.92], [7.103, 9.324, 6.001], [6.63, 1.001, 4.688], [9.814, 6.45, 10.354], [5.373, 5.319, 7.727], [6.397, 8.477, 3.265], [4.39, 4.544, 0.158], [3.299, 2.273, 4.863], [8.869, 9.293, 8.188], [4.965, 7.196, 10.654], [3.321, 7.647, 2.608], [0.322, 4.81, 1.945], [2.947, 4.846, 2.751], [2.307, 1.804, 2.254], [4.711, 1.41, 0.041], [0.602, 1.31, 10.671], [5.733, 6.272, 2.118], [1.633, 10.562, 5.761], [5.284, 2.947, 2.737], [7.412, 4.976, 9.839], [8.736, 10.544, 3.091], [1.318, 6.686, 5.022], [0.104, 5.598, 8.119], [10.191, 8.881, 5.922], [8.63, 3.012, 4.326], [4.972, 7.169, 5.031], [8.056, 6.624, 7.903], [1.145, 9.587, 3.399], [5.823, 2.508, 6.838], [8.495, 7.945, 1.444], [2.894, 6.215, 8.461], [0.075, 7.34, 2.604], [9.796, 3.053, 9.361], [6.051, 4.618, 4.714], [2.192, 6.954, 0.327], [9.169, 1.182, 6.696], [7.267, 2.139, 0.34], [5.701, 9.897, 1.072], [7.237, 8.136, 10.049], [8.181, 5.486, 2.803], [3.129, 2.691, 8.41], [0.929, 0.487, 8.317], [8.623, 4.066, 6.894], [8.198, 6.708, 5.13], [6.351, 0.364, 8.534], [3.83, 10.584, 3.577], [3.086, 9.736, 9.12], [1.621, 3.799, 10.337], [8.523, 10.608, 10.546], [0.297, 1.758, 4.343], [9.885, 2.468, 1.679], [4.413, 0.134, 6.763], [0.876, 3.094, 7.04], [10.736, 9.301, 0.723], [0.454, 8.55, 9.135], [5.17, 7.882, 7.998], [2.874, 8.281, 6.407], [0.036, 4.474, 4.956]], "Sn": [[8.495, 8.073, 6.609], [6.341, 6.527, 9.08], [9.069, 4.953, 8.695], [9.563, 6.139, 1.557], [4.172, 3.975, 4.071], [1.263, 8.618, 5.222], [6.575, 6.493, 3.964], [6.451, 8.061, 1.211], [3.839, 6.079, 1.312], [1.35, 10.162, 10.038], [1.982, 0.758, 3.994], [1.054, 2.45, 8.924], [1.65, 8.374, 1.761], [1.058, 3.028, 1.346], [6.448, 0.373, 10.487], [10.011, 2.769, 5.848], [9.197, 1.723, 0.001], [4.014, 6.59, 6.724], [9.274, 8.593, 10.052]], "Zn": [[7.264, 1.233, 6.655], [1.07, 6.663, 9.417], [2.808, 3.106, 6.55], [4.792, 0.896, 5.064], [6.623, 4.205, 6.7], [7.274, 10.026, 4.166], [9.039, 5.022, 4.479], [3.932, 0.389, 1.537], [1.188, 5.51, 3.546], [9.425, 1.486, 3.302], [3.617, 7.963, 9.439], [5.746, 9.61, 7.376], [3.408, 4.474, 9.289], [10.225, 10.437, 7.257], [9.755, 9.145, 2.512], [4.413, 8.702, 3.872], [6.846, 2.736, 3.813], [4.748, 1.568, 8.169], [0.844, 5.459, 6.423], [2.762, 10.124, 7.284], [5.479, 3.096, 0.776]]}}, "run_times": ["r²SCAN response to a field in our DFT code, 4 runs (99 to 102 atoms): 26 to 38 s each on one H100."]}